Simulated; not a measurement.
{"film": "amorphous Ga–Zn oxide (Ga:Zn = 1:5)", "defect": "one H in an oxygen vacancy", "series": "Single H atoms in oxygen vacancies in amorphous Ga–Zn oxide (Ga:Zn = 1:5), from site to site", "method": "Plane-wave PAW DFT in our DFT code, at the one k-point (¼, ¼, ¼) and at the film's own fixed lattice. r²SCAN found the structures, with the middle of a smooth cutoff at 330 eV in the searches and then at 540 eV. HSE06, DD-PBE0 and HISS are single points at those structures, at 510 eV. DD-PBE0 has 1/ε∞ = 0.288 of exact exchange, by the film's calculated ε∞, and HISS is a double range-separated hybrid. An even number of electrons was relaxed without spin, and then tested for a lower magnetic state in r²SCAN, but in the hybrids only at saddles with a narrow gap. \"HSE06, relaxed\" is no single point, but has each structure converged again in HSE06. At each charge DFT relaxed starting structures about the site, and for a full shell that stayed there a learned potential proposed more. The lowest form at the site was taken, which needn't be the lowest in the cell. Where hops were searched, it then settled, step by step, into any lower minimum that it reaches with its electrons kept, either over less than 0.2 eV or, if that minimum is no hop away, by a way no higher than its lowest hop. Values are for the settled form unless they say otherwise. Only forms with the H on metal were searched, and a hydroxyl beside trapped electrons may lie lower. Further electrons count as the defect's if a metal within 4.2 Å of the H has a good share of them, so their trap may be a new bond beside it. Some starts at −1 moved metals or an O by 1 to 3 Å to make room for one, and how fast such a form arises is unknown. The learned potential followed up only the first round of those starts, and only where that gave a new or lower form. A formation energy has the Fermi level at the conduction edge, counts O from ½O₂ and H from ½H₂ at rest, and has Kumagai and Oba's correction for a charge's images. A level (q/q′) is the Fermi level at which those charges tie. Levels are counted from the same method's conduction edge in the perfect cell, with its atoms at rest, so a negative one is in the gap and a positive one in the band. That edge is at Γ, from a 2×2×2 mesh. Electrons that spread over more than a quarter of the atoms are the band's, and give no value. Atoms' shares and charges, lengths and harmonic wavenumbers are r²SCAN's. A free energy adds the ideal gas and three modes for each atom that comes or goes, and no other change in the film's vibrations or edges. To see whether the glass itself had relaxed, each full shell's form was undone, with any missing O put back in the best of up to 25 holes. A form one hop away wasn't, and may include such a gain. It's the end of one of the lowest few hops, and others may end lower. In, Ga and Zn count as bonded to O within 2.65, 2.35 and 2.5 Å, and to H within 2.45, 2.2 and 2.25. A bond to O is broken or made if it passes that by 0.15 Å on both sides. Coordinates are in Å from the O, the vacant site, the H or the middle of two H.", "film's_making": "The film is modelled by 7 cubic, periodic and stoichiometric cells of 150 atoms, with no surface and no hydrogen of their own. A learned potential cooled each from a melt, at 30 K/ps from 1,900 to 700 K, at no pressure. Most compositions were cooled more slowly, but those like this one then tend to crystallise. 1 more of this film's cells was dropped for beginning to crystallise. r²SCAN relaxed the cells to zero pressure, though a cube keeps a shear stress of about 1 GPa, and aged them: it put a vacancy (neutral, and +2) or a proton at each O, or a hydride beside each metal atom, relaxed, undid that and relaxed again, and kept any form that was over 0.04 eV lower with no O–O or metal–metal bond. A wider search can still find lower ones. A sputtered or ALD film isn't made so, and its structure may differ.", "known_errors": "At 34 sites r²SCAN's search was repeated with twice the effort and another seed. Of their 60 forms, 49 kept their energy within 0.05 eV. Seven came out lower, by up to 0.4 eV (about 30% of r²SCAN's gap), and four higher, by up to 0.75. Forms in five compositions were relaxed again in cells eight times as large, in r²SCAN at the lower cutoff and with no new search. Some bare vacancies then gave their electrons to the band, and fell by 0.4 to 1.5 eV (30% of r²SCAN's gap or more), so the small cell can hold forms that a film wouldn't. They were all three neutral ones whose filled level lay within 0.3 eV of the conduction edge, three of 13 from there to 0.7, and seven of nine at +1 within 0.6, but none of 13 deeper forms. With electrons kept at the defect, 39 levels moved by 0.05 eV (root mean square; 4% of that gap), and 81 formation energies by 0.06, but 20 others, in which more than five atoms move over 0.5 Å, by 0.18 (15%). At the same structures, 16 r²SCAN levels differed in VASP by 0.04 eV, and 40 formation energies by 0.07 (root mean squares; 3 and 5% of the gap). From each method's conduction edge, 29 levels lay on average 0.57 eV higher in r²SCAN than in the RPA with G₀W₀'s edge, and 0.40 higher in HSE06 (19 and 14% of G₀W₀'s gap). DD-PBE0's and HISS's differed from the RPA's by 2 and 5% of it (root mean squares), though their gaps are 17% wider. Those tests were made before starts that rearrange the film were added at −1. With about twice the starts, that form's energy then stayed within 0.05 eV at 11 of 16 sites, fell at two, by up to 0.7 eV (about half of r²SCAN's gap), and rose at three, by up to 0.5. In cells eight times as large, 20 forms with two electrons trapped beside one H were relaxed again too. Five of the nine whose filled level lay over r²SCAN's conduction edge or within 0.3 eV of it gave them to the band, but none of 11 deeper ones. With their electrons kept, their levels moved by 0.05 eV (root mean square; 3% of r²SCAN's gap). ", "lab_check": "We found no measured thermodynamic level or formation energy of this defect in an amorphous film, so those and their trends with composition are unchecked. In crystalline ZnO, r²SCAN makes H on an O site a shallow donor, as is observed. Five of hydrogen's harmonic wavenumbers in crystalline ZnO and In₂O₃ were 5.3% from measured ones in r²SCAN (root mean square, with the stretches' anharmonicity taken out), which just misses our bar of 5%. This defect's two were 8% low and 5% high. HSE06's gap of amorphous InGaZnO₄ is 21% under measured ones, and DD-PBE0's and HISS's are 8 to 9% over.", "cell": {"atoms": "Ga12 Zn60 O78", "side_Å": 12.24, "film's_density_g/cm³": 5.27}, "site": "cell 6, site 100 (GaZn3), an O that was chosen at random, apart from its cell's others", "that_O_in_the_perfect_film": {"its_metals_(and_how_many_O_each_has)": "Ga at 1.82 Å (4 O), Zn at 1.94 Å (4 O), Zn at 2.07 Å (5 O), Zn at 2.11 Å (4 O)", "Bader_charge_e": -1.3, "electron's_potential_energy_over_the_mean_at_O_eV": -0.0, "atoms_within_3.5_Å_xyz": "O 0.00 0.00 0.00; Ga -1.73 -0.43 -0.40; Zn 0.03 1.48 1.25; Zn 1.24 -1.43 0.85; Zn 1.09 -0.50 -1.73; O 2.51 -0.58 -0.39; O -1.74 -1.65 -1.73; O -2.63 1.14 -0.76; O -0.04 -2.86 0.97; O 1.87 1.49 1.85; O -2.64 -1.04 1.08; O 0.19 -0.11 -3.34; O -0.54 3.26 0.58; O -1.33 1.57 2.81; Zn 3.33 0.73 0.80"}, "cell's_gap_eV": {"r²SCAN": 1.38, "HSE06": 2.57, "DD-PBE0": 3.63, "HISS": 3.46, "HSE06, relaxed": 2.59}, "calculated_static_permittivity_in_the_correction": 11.1, "charges": [{"charge": "+1", "starting_structures": "24", "hydrogen_is": "H on metal", "hydrogen": [{"nearest_O_Å": 2.562, "its_metals": "Ga at 1.64 Å (3 O), Zn at 1.72 Å (3 O)", "Bader_charge_e": -0.45}], "from_the_chosen_site_Å": 0.37, "film's_change": {"furthest_move": "O by 0.55 Å", "move_over_0.5_Å": "1 O", "bonds_made": "2 Zn–O"}, "atoms_within_3.5_Å_xyz": "H 0.00 0.00 0.00; Ga -1.44 -0.52 -0.58; Zn 0.10 1.30 1.12; Zn 1.57 -1.76 0.64; O 2.33 -0.75 -0.77; Zn 1.10 -1.06 -2.28; O 1.93 1.14 1.59; O -1.07 -1.74 -1.91; O -2.42 0.93 -1.06; O -2.46 -1.20 0.79; O -0.40 3.04 0.35; O 0.13 -2.97 0.84; O -1.23 1.35 2.59; Zn -1.34 2.81 -1.47; Zn 3.38 0.50 0.45", "H's_wavenumbers_cm⁻¹": [1695, 1057, 524], "formation_energy_eV": {"r²SCAN": 3.08, "HSE06": 3.21, "DD-PBE0": 3.7, "HISS": 3.84, "HSE06, relaxed": 3.21}, "of_which_the_images'_correction_in_r²SCAN_eV": 0.15, "to_add_for_a_free_energy_eV": {"for its O, against 0.2 bar of O₂": {"100 °C": -0.4}, "for its H, against 0.05 bar of H₂": {"100 °C": 0.32, "250 °C": 0.44}, "note": "Those two gases can't be in equilibrium together. In H₂, water sets a far lower potential for O, which wasn't calculated."}}, {"charge": "0", "starting_structures": "8, of which 7 gave electrons to the conduction band", "hydrogen_is": "H on metal", "hydrogen": [{"nearest_O_Å": 2.52, "its_metals": "Zn at 1.68 Å (3 O), Zn at 1.70 Å (3 O)", "Bader_charge_e": -0.46}], "trapped_electrons": {"of_the_highest_filled_level": "Ga with 3 O has 24% (and gains 0.52 e), Zn with 3 O has 16% (and gains 0.21 e)", "closest_of_those_metals": "Ga–Zn at 2.70 Å, against 3.08 in the perfect film"}, "from_the_chosen_site_Å": 3.35, "film's_change": {"furthest_move": "Zn by 0.81 Å", "move_over_0.5_Å": "2 Zn and 3 O", "bonds_broken": "1 Zn–O", "bonds_made": "2 Zn–O"}, "trapped_electrons'_Kohn–Sham_level_eV": {"r²SCAN": -0.79, "HSE06": -1.58, "DD-PBE0": -2.58, "HISS": -2.28}, "formation_energy_eV": {"r²SCAN": 5.06, "HSE06": 5.06, "DD-PBE0": 5.14, "HISS": 5.51}}, {"charge": "−1", "starting_structures": "62, of which 32 gave electrons to the conduction band, 4 went to another place or bonding and 1 trapped their charge elsewhere in the film", "hydrogen_is": "H on metal", "hydrogen": [{"nearest_O_Å": 2.596, "its_metals": "Zn at 1.77 Å (2 O), Zn at 1.80 Å (3 O)", "Bader_charge_e": -0.46}], "trapped_electrons": {"of_the_highest_filled_level": "Ga with 3 O has 16% (and gains 0.67 e), Zn with 2 O has 15% (and gains 0.57 e), Zn with 4 O has 7% (and gains 0.13 e)", "closest_of_those_metals": "Ga–Zn at 2.41 Å, against 3.08 in the perfect film"}, "from_the_chosen_site_Å": 2.33, "film's_change": {"furthest_move": "Zn by 1.15 Å", "move_over_0.5_Å": "2 Zn and 1 O", "bonds_broken": "2 Zn–O", "bonds_made": "1 Ga–O and 2 Zn–O"}, "atoms_within_3.5_Å_xyz": "H 0.00 0.00 0.00; Zn -0.90 -0.26 1.51; Zn 0.01 -1.69 -0.62; O 1.16 -2.10 0.99; Zn 0.08 2.28 -1.31; O -1.68 1.42 -1.57; O -1.15 -1.53 -2.14; O 0.48 0.13 2.91; O -1.78 1.56 1.80; O 0.91 2.80 0.44; Zn 2.07 -0.75 2.07; Ga -1.33 0.15 -2.81; Zn 0.05 2.27 2.17; O 1.96 1.62 -1.99; Zn -2.86 1.54 0.06; Zn 2.63 1.97 -0.19; O 3.17 0.49 1.01; Zn 2.02 -0.32 -2.69; Ga -2.75 -1.75 1.08", "H's_wavenumbers_cm⁻¹": [1071, 991, 728], "trapped_electrons'_Kohn–Sham_level_eV": {"r²SCAN": -0.47, "HSE06": -1.25, "DD-PBE0": -2.22, "HISS": -1.85, "HSE06, relaxed": -1.23}, "formation_energy_eV": {"r²SCAN": 4.8, "HSE06": 4.46, "DD-PBE0": 4.11, "HISS": 4.61, "HSE06, relaxed": 4.44}, "of_which_the_images'_correction_in_r²SCAN_eV": 0.08, "to_add_for_a_free_energy_eV": {"for its O, against 0.2 bar of O₂": {"100 °C": -0.4}, "for its H, against 0.05 bar of H₂": {"100 °C": 0.29}, "note": "Those two gases can't be in equilibrium together. In H₂, water sets a far lower potential for O, which wasn't calculated."}}], "level_(+1/−1)_from_the_conduction_edge_eV": {"r²SCAN": 0.86, "HSE06": 0.63, "DD-PBE0": 0.21, "HISS": 0.38, "HSE06, relaxed": 0.61}, "stable_charge_at_the_conduction_edge,_before_any_hop": {"r²SCAN": "+1", "HSE06": "+1", "DD-PBE0": "+1", "HISS": "+1", "HSE06, relaxed": "+1"}, "those_methods_agree_on_it": true, "formation_energy_of_this_site's_vacancy_with_no_H,_before_any_settling_elsewhere,_by_charge_eV": {"+2": {"r²SCAN": 3.67, "HSE06": 4.12, "DD-PBE0": 5.08, "HISS": 5.2, "HSE06, relaxed": 4.13}, "0": {"r²SCAN": 3.42, "HSE06": 3.25, "DD-PBE0": 3.34, "HISS": 3.71, "HSE06, relaxed": 3.24}}, "energy_of_filling_it_from_H₂,_for_each_H,_with_electrons_at_the_conduction_edge_eV": {"from charge 0 to +1": {"r²SCAN": -0.34, "HSE06": -0.04, "DD-PBE0": 0.35, "HISS": 0.13, "HSE06, relaxed": -0.03}, "from charge +2 to +1": {"r²SCAN": -0.59, "HSE06": -0.91, "DD-PBE0": -1.38, "HISS": -1.36, "HSE06, relaxed": -0.92}}, "notes": ["At charge 0, relaxing in HSE06 led to another structure, with a move of 0.8 Å, so that has no value."], "note_on_the_runs": "A run of rough relaxations has up to four, with the time of all and the steps of the longest.", "run_times": ["rough r²SCAN relaxations of a search, in our DFT code, 36 runs (150 atoms): 62 to 2,323 s each on 4 vCPUs (AMD EPYC, Intel Xeon).", "relaxations with a learned potential, and not DFT, 2 runs (150 atoms): 5 to 6 s each on one shared H100.", "r²SCAN relaxation and single point, in our DFT code, 4 runs (150 atoms): 158 to 641 s each on 8 vCPUs (AMD EPYC, Intel Xeon).", "single points in HSE06, DD-PBE0, HISS, with the search for lower states, in our DFT code, 4 runs (150 atoms): 37 to 168 s each on one H100.", "HSE06 relaxation and single point, in our DFT code, 4 runs (150 atoms): 18 to 62 s each on one H100.", "r²SCAN force constants by finite differences, in our DFT code, 3 runs (150 atoms): 178 to 199 s each on 8 vCPUs (AMD EPYC).", "the molecule O₂ in each method, in our DFT code (2 atoms): 270 s on 8 vCPUs (AMD EPYC).", "the molecule H₂ in each method, in our DFT code (2 atoms): 46 s on one H200.", "single points in r²SCAN, HSE06, DD-PBE0, HISS, with the search for lower states, in our DFT code (150 atoms): 99 s on one H100.", "single points in HSE06, with the search for lower states, in our DFT code (150 atoms): 33 s on one H100."]}